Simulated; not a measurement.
{"formula": "Nb2WMn", "space_group": "P4/mmm", "property": "Bader charges", "method": {"name": "r²SCAN, with Bader's analysis of the density", "program": "our DFT code", "known_error": "In our tests on over 100 crystals, our DFT code's and VASP's mean charges of an element differed by 0.01 e in the median, and by about 0.3 e at most, in perchlorates, where our DFT code's match a calculation with all the electrons."}, "notes": ["A Bader charge is not an oxidation state: in a salt it's usually smaller, and in an alloy it also counts how the atoms share the space.", "Our own script averages the atoms' charges, and gives any maximum of the density on a bond between two like atoms of a non-metal or metalloid to those atoms.", "The values leave out spin–orbit coupling.", "The remaining notes are on the crystal's structure and ground state.", "r²SCAN can give a metal moments that are too large, or that the real one lacks, and can choose the wrong order."], "caution": "Some of these results are doubtful; see the notes after them.", "structure": {"cell": {"a": 4.506, "c": 3.189}, "sites": [["Nb", "2e", 0, 0.5, 0.5], ["W", "1a", 0, 0, 0], ["Mn", "1c", 0.5, 0.5, 0]], "relaxed_in": "r²SCAN", "starting_structure": "a calculated one from the Alexandria database"}, "values": {"mean_charges_e": null}, "ground_state": {"method": "r²SCAN", "program": "our DFT code", "energy_above_hull_meV_per_atom": 80, "magnetic_order": "antiferromagnetic"}, "notes_on_the_results": {"notes": ["A run for this analysis departs from the ground state's: the energy differs by over 25 meV per atom and a moment differs by 2.12 μB. So one of the two isn't converged, or they are in different states. For that reason its figures, which follow, don't count as the crystal's values.", "Bader charges, in e, as each element's mean: Nb +0.71, W −0.87 and Mn −0.54.", "The atoms' regions have mean volumes, in Å³, of: Nb 14.9, W 19.8 and Mn 15.2."]}, "run_times": {"this_property": ["Our DFT code, r²SCAN single point with Bader charges (8 atoms, 640 k-points, spin-polarised): 2.6 min on 4 vCPUs (Intel Xeon)."]}}